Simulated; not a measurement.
{"material": "Ti₂Ga on Ge(111)", "family": "metallic compounds on silicon and germanium", "design": {"semiconductor": "Ge", "face": "(111)", "contact": "Ti2Ga"}, "name": "Ti₂Ga on Ge(111)", "semiconductor": "Ge", "semiconductor_face": "(111)", "contact": "Ti2Ga", "contact_structure": "relaxed from COD 1522382", "contact_space_group": "P6_3/mmc", "spin": "none, so any magnetic order is left out", "terminating_element": null, "segregated_element": null, "method": "Periodic cells of alternating semiconductor and contact, each with two interfaces and its own orientation of the contact, which takes the strain. The learned potential PET-MAD chose each cell's endings and arrangement. Our DFT code then relaxed all but the semiconductor's middle in r²SCAN (PAW, 480 eV). A barrier joins r²SCAN's Fermi level to the bulk's HSE06 band edges through the electrostatic potential in that middle, with spin–orbit coupling in the valence edge. It and the interface energy are means of the cell's two interfaces. The interface energy is against the bulk semiconductor and the strained contact, whose strain energy is the learned potential's, at the chemical potentials given, which are in the middle of any range that is left free, and against the pure element for any added atoms. That with no reservoir has each cell at the potentials that favour it least, of those that the two crystals allow. A relaxation has settled once its forces are under 0.12 eV/Å and the next step promises under 0.03 eV, or once they are under 0.35 eV/Å and two steps have gained under 0.03 eV.", "check_against_measurements": {"summary": "This method failed its comparison with measurements on such contacts. Against published barriers of 12 compound contacts on Si and Ge, half of them sputtered nitrides and most with one reading, it was 0.30 eV off (root mean square). The difference between two contacts was 0.36 eV off, which is worse than the 0.26 eV of predicting none, and had the right sign in only 7 of 18 pairs that differ by 0.2 eV or more. Three of the nitrides, including the worst miss, had an amorphous layer at the interface, which the calculation lacks, but it fails without them too. SiGe and interface energies are unchecked. So these values are this method's, and aren't known to be a real contact's.", "properties": {}}, "known_limit": "In the comparison with measurements, six of the seven contacts on Ge whose electron barriers were calculated under 0.35 eV measure 0.49 to 0.60 eV. So a low calculated electron barrier on Ge, or a high one for holes, is probably not a real contact's.", "notes": ["every interface is clean and at 0 K; the search lets the outer 3 to 4 Å of each crystal mix, which for a reactive metal can take up most or all of the contact, as that may be only 11 Å thick", "the search is short and can miss the lowest arrangement, and the barriers have no image lowering or band bending", "the k-mesh is shifted to leave out the zone's centre, so states at a band's very edge aren't sampled; a negative barrier means that the Fermi level lies in the band, and its size is rough", "VASP supplied the band edges' small steps from the k-mesh to the true extrema, and the spin–orbit shift"], "caution": "Some of these results are doubtful; see the notes after them.", "electron_barrier_eV": 0.68, "hole_barrier_eV": -0.03, "hse06_band_gap_eV": 0.65, "interface_energy_J_per_m2": 0.33, "interface_energy_with_no_reservoir_J_per_m2": 0.63, "values_are": "means over the cells", "cells_without_a_result": 0, "barrier_standard_error_eV": 0.1, "barrier_standard_error_is": "from the 0.14 eV by which such a contact's cells usually scatter", "chemical_potentials_against_the_elements_eV": {"Ge": 0.0, "Ti": -0.35, "Ga": -0.69}, "cells": [{"contact_face": "(10-10)", "contact_strains_percent": [2.1, -2.7], "area_angstrom2": 97.6, "formula": "Ga24Ge112Ti57", "electron_barrier_eV": 0.72, "hole_barrier_eV": -0.07, "interface_energy_J_per_m2": 0.32, "k_mesh": [4, 4, 1], "largest_force_eV_per_angstrom": 0.077, "relaxation_settled": true, "thickest_mixed_layer_angstrom": 2.4, "contact_atoms": 81, "contact_atoms_over_3.6_angstrom_from_the_semiconductors": 40, "structure_from_the_learned_potential": {"lattice_angstrom": [[-2.007, 10.427, 0.0], [-8.027, -6.951, 0.0], [2.53, 8.402, 38.582]], "species": ["Ga", "Ga", "Ti", "Ti", "Ga", "Ti", "Ti", "Ga", "Ga", "Ga", "Ga", "Ti", "Ga", "Ti", "Ti", "Ti", "Ge", "Ge", "Ge", "Ti", "Ti", "Ti", "Ti", "Ti", "Ge", "Ge", "Ge", "Ge", "Ti", "Ge", "Ti", "Ge", "Ti", "Ge", "Ge", "Ge", "Ge", "Ge", "Ge", "Ge", "Ge", "Ge", "Ge", "Ge", "Ge", "Ge", "Ge", "Ge", "Ge", "Ge", "Ge", "Ge", "Ge", "Ge", "Ge", "Ge", "Ge", "Ge", "Ge", "Ge", "Ge", "Ge", "Ge", "Ge", "Ge", "Ge", "Ge", "Ge", "Ge", "Ge", "Ge", "Ge", "Ge", "Ge", "Ge", "Ge", "Ge", "Ge", "Ge", "Ge", "Ge", "Ge", "Ge", "Ge", "Ge", "Ge", "Ge", "Ge", "Ge", "Ge", "Ge", "Ge", "Ge", "Ge", "Ge", "Ge", "Ge", "Ge", "Ge", "Ge", "Ge", "Ge", "Ge", "Ge", "Ge", "Ge", "Ge", "Ge", "Ge", "Ge", "Ge", "Ge", "Ge", "Ge", "Ge", "Ge", "Ge", "Ge", "Ge", "Ge", "Ge", "Ge", "Ge", "Ge", "Ge", "Ge", "Ge", "Ge", "Ge", "Ge", "Ge", "Ti", "Ti", "Ge", "Ge", "Ge", "Ge", "Ti", "Ti", "Ti", "Ti", "Ti", "Ti", "Ti", "Ge", "Ga", "Ti", "Ga", "Ga", "Ga", "Ti", "Ti", "Ti", "Ti", "Ti", "Ti", "Ga", "Ga", "Ga", "Ti", "Ga", "Ti", "Ti", "Ti", "Ti", "Ti", "Ti", "Ti", "Ti", "Ti", "Ti", "Ti", "Ti", "Ga", "Ga", "Ga", "Ga", "Ga", "Ga", "Ga", "Ga", "Ti", "Ti", "Ti", "Ti", "Ti", "Ti", "Ti", "Ti", "Ti", "Ti", "Ti", "Ti"], "cartesian_positions_angstrom": [[-4.232, -1.293, -16.257], [-9.755, 3.095, -16.23], [-9.257, 0.444, -16.158], [-5.698, 6.508, -16.136], [-8.742, -2.133, -16.082], [-4.779, 1.267, -16.116], [-8.255, -4.756, -15.992], [-5.18, 3.902, -15.918], [-2.534, 1.604, -14.963], [-7.05, 0.969, -14.855], [-3.414, 6.743, -14.868], [-1.962, -1.021, -14.916], [-5.931, -4.264, -14.839], [-6.389, -1.616, -14.779], [-7.607, 3.546, -14.709], [-2.844, 4.211, -14.399], [-9.725, 1.74, -13.862], [-3.982, -2.612, -13.815], [-8.132, -3.324, -13.656], [-5.182, 2.4, -13.444], [-3.982, -0.097, -13.477], [-8.79, -0.765, -13.411], [-5.524, 5.32, -13.355], [-0.406, 0.863, -13.323], [-6.299, 0.03, -12.563], [-7.854, 4.933, -12.433], [-2.736, 1.901, -12.355], [-3.05, 6.183, -12.335], [-7.871, 2.075, -12.229], [-1.907, -1.109, -12.07], [-5.806, -2.681, -11.854], [-3.887, 3.961, -11.734], [-1.378, 4.056, -11.413], [-6.174, 3.472, -11.003], [-4.941, 7.172, -10.987], [-8.094, -0.541, -10.923], [-4.213, -0.819, -10.901], [-9.8, 3.228, -10.882], [-7.627, -4.612, -10.966], [-1.942, 3.521, -8.846], [-6.016, -3.391, -8.909], [-4.102, 6.927, -8.612], [-3.996, -0.046, -8.575], [-8.026, -0.058, -8.54], [-6.004, 3.529, -8.548], [-0.019, 0.006, -8.481], [-2.028, 1.253, -7.822], [-2.047, 8.074, -7.8], [-6.017, 1.168, -7.81], [-3.926, 4.612, -7.802], [-7.995, -2.39, -7.772], [-8.025, 4.745, -7.808], [-4.068, -2.35, -7.726], [-8.027, -2.317, -5.325], [-2.007, 8.11, -5.325], [-6.02, 1.158, -5.325], [-8.027, 4.634, -5.325], [-2.007, 1.158, -5.325], [-4.013, 4.634, -5.325], [-4.013, -2.317, -5.325], [-6.02, -1.158, -4.506], [-8.027, 2.317, -4.506], [-4.013, 2.317, -4.506], [-6.02, 5.793, -4.506], [-8.027, -4.634, -4.506], [-2.007, 5.793, -4.506], [-2.007, -1.158, -4.506], [-6.02, -1.158, -2.048], [-8.027, 2.317, -2.048], [-4.013, 2.317, -2.048], [-6.02, 5.793, -2.048], [-8.027, -4.634, -2.048], [-2.007, 5.793, -2.048], [-2.007, -1.158, -2.048], [-4.013, 0.0, -1.229], [-6.02, 3.476, -1.229], [-2.007, 3.476, -1.229], [-4.013, 6.951, -1.229], [-6.02, -3.476, -1.229], [-8.027, 0.0, -1.229], [-2.007, 10.427, -1.229], [-4.013, 0.0, 1.229], [-6.02, 3.476, 1.229], [-2.007, 3.476, 1.229], [-4.013, 6.951, 1.229], [-6.02, -3.476, 1.229], [-8.027, 0.0, 1.229], [0.0, 0.0, 1.229], [-2.007, 1.158, 2.048], [-4.013, 4.634, 2.048], [-8.027, -2.317, 2.048], [-2.007, 8.11, 2.048], [-4.013, -2.317, 2.048], [-6.02, 1.158, 2.048], [-8.027, 4.634, 2.048], [-2.007, 1.158, 4.506], [-4.013, 4.634, 4.506], [-8.027, -2.317, 4.506], [-2.007, 8.11, 4.506], [-4.013, -2.317, 4.506], [-6.02, 1.158, 4.506], [-8.027, 4.634, 4.506], [-8.027, -4.634, 5.325], [-2.007, 5.793, 5.325], [-6.02, -1.158, 5.325], [-8.027, 2.317, 5.325], [-2.007, -1.158, 5.325], [-4.013, 2.317, 5.325], [-6.02, 5.793, 5.325], [-6.065, -1.2, 7.805], [-4.129, 2.394, 7.767], [-2.057, 5.837, 7.758], [-5.984, 5.749, 7.82], [-7.9, 2.314, 7.746], [-8.081, -4.606, 7.799], [-2.006, -1.161, 7.851], [-4.079, 0.052, 8.509], [-8.057, -0.014, 8.606], [-6.021, -3.537, 8.591], [-2.148, 3.529, 8.652], [-7.921, -6.966, 8.482], [-3.995, 6.986, 8.809], [-6.037, 3.517, 8.923], [-8.798, 3.499, 10.656], [-3.198, 3.99, 10.916], [-6.047, -4.23, 10.948], [-4.201, 0.256, 10.944], [-8.42, -0.124, 11.05], [-2.104, 1.602, 11.031], [-5.511, 6.496, 11.535], [-2.848, 7.106, 11.187], [-6.356, 4.063, 11.63], [-8.038, -5.317, 12.41], [-2.704, 9.55, 12.111], [-8.937, -2.495, 12.183], [-4.608, -1.761, 12.283], [-5.678, 1.672, 12.314], [-8.178, 2.017, 12.852], [-3.67, 5.328, 13.202], [-7.115, -0.646, 13.284], [-3.203, 2.761, 13.272], [-2.767, 0.127, 13.332], [-4.222, 7.95, 13.387], [-6.584, -3.292, 13.415], [-8.003, 4.437, 13.766], [-1.698, 7.146, 14.497], [-5.692, 3.489, 14.564], [-6.093, 6.173, 14.626], [-0.869, 1.944, 14.822], [-5.156, 0.908, 14.7], [-2.181, 9.83, 14.69], [-1.173, 4.533, 14.729], [-4.693, -1.676, 14.826], [-7.517, 0.557, 15.863], [-3.89, 6.633, 15.911], [-3.027, 1.421, 16.033], [-3.472, 4.027, 15.911], [-2.404, -1.165, 15.974], [-6.976, -2.038, 15.987], [-6.478, -4.648, 15.987], [-7.94, 3.142, 16.059], [-4.454, -2.958, 17.302], [-5.487, 2.327, 17.222], [-0.952, 3.161, 17.327], [-1.948, 8.424, 17.252], [-4.976, -0.309, 17.288], [-5.955, 4.898, 17.266], [-1.452, 5.781, 17.263], [-0.441, 0.587, 17.317], [-2.46, -1.165, 18.584], [-3.47, 4.044, 18.553], [-6.981, -2.033, 18.583], [-7.96, 3.192, 18.627], [-2.923, 1.451, 18.63], [-3.977, 6.651, 18.549], [-7.475, 0.579, 18.509], [-6.475, -4.641, 18.623], [-4.716, -1.601, 19.838], [-5.697, 3.618, 19.915], [-1.212, 4.472, 19.852], [-2.206, 9.692, 19.865], [-5.224, 0.999, 19.802], [-6.212, 6.219, 19.906], [-1.701, 7.078, 19.783], [-0.686, 1.869, 19.993], [-6.698, -3.38, 21.21], [-7.724, 1.87, 21.12], [-3.205, 2.768, 21.221], [-4.222, 7.957, 21.185], [-7.219, -0.758, 21.129], [-8.196, 4.49, 21.274], [-3.703, 5.358, 21.179], [-2.727, 0.165, 21.194]]}, "structure_relaxed_in_r2scan": {"lattice_angstrom": [[-2.007, 10.427, 0.0], [-8.027, -6.951, 0.0], [2.508, 8.44, 38.556]], "species": ["Ga", "Ga", "Ti", "Ti", "Ga", "Ti", "Ti", "Ga", "Ga", "Ga", "Ga", "Ti", "Ga", "Ti", "Ti", "Ti", "Ge", "Ge", "Ge", "Ti", "Ti", "Ti", "Ti", "Ti", "Ge", "Ge", "Ge", "Ge", "Ti", "Ge", "Ti", "Ge", "Ti", "Ge", "Ge", "Ge", "Ge", "Ge", "Ge", "Ge", "Ge", "Ge", "Ge", "Ge", "Ge", "Ge", "Ge", "Ge", "Ge", "Ge", "Ge", "Ge", "Ge", "Ge", "Ge", "Ge", "Ge", "Ge", "Ge", "Ge", "Ge", "Ge", "Ge", "Ge", "Ge", "Ge", "Ge", "Ge", "Ge", "Ge", "Ge", "Ge", "Ge", "Ge", "Ge", "Ge", "Ge", "Ge", "Ge", "Ge", "Ge", "Ge", "Ge", "Ge", "Ge", "Ge", "Ge", "Ge", "Ge", "Ge", "Ge", "Ge", "Ge", "Ge", "Ge", "Ge", "Ge", "Ge", "Ge", "Ge", "Ge", "Ge", "Ge", "Ge", "Ge", "Ge", "Ge", "Ge", "Ge", "Ge", "Ge", "Ge", "Ge", "Ge", "Ge", "Ge", "Ge", "Ge", "Ge", "Ge", "Ge", "Ge", "Ge", "Ge", "Ge", "Ge", "Ge", "Ge", "Ge", "Ge", "Ge", "Ti", "Ti", "Ge", "Ge", "Ge", "Ge", "Ti", "Ti", "Ti", "Ti", "Ti", "Ti", "Ti", "Ge", "Ga", "Ti", "Ga", "Ga", "Ga", "Ti", "Ti", "Ti", "Ti", "Ti", "Ti", "Ga", "Ga", "Ga", "Ti", "Ga", "Ti", "Ti", "Ti", "Ti", "Ti", "Ti", "Ti", "Ti", "Ti", "Ti", "Ti", "Ti", "Ga", "Ga", "Ga", "Ga", "Ga", "Ga", "Ga", "Ga", "Ti", "Ti", "Ti", "Ti", "Ti", "Ti", "Ti", "Ti", "Ti", "Ti", "Ti", "Ti"], "cartesian_positions_angstrom": [[-4.237, -1.301, -16.251], [-9.784, 3.08, -16.227], [-9.272, 0.455, -16.156], [-5.692, 6.518, -16.101], [-8.771, -2.155, -16.107], [-4.78, 1.259, -16.076], [-8.232, -4.762, -15.984], [-5.192, 3.896, -15.9], [-2.493, 1.535, -14.988], [-7.047, 0.918, -14.861], [-3.4, 6.663, -14.865], [-1.965, -1.082, -14.854], [-5.919, -4.342, -14.832], [-6.41, -1.671, -14.781], [-7.632, 3.475, -14.673], [-2.876, 4.14, -14.357], [-9.734, 1.672, -13.814], [-4.061, -2.612, -13.806], [-8.135, -3.348, -13.664], [-5.268, 2.418, -13.41], [-4.041, -0.096, -13.469], [-8.813, -0.794, -13.456], [-5.487, 5.378, -13.322], [-0.38, 0.809, -13.27], [-6.361, -0.002, -12.559], [-7.779, 4.81, -12.393], [-2.78, 1.943, -12.458], [-3.0, 6.088, -12.274], [-7.916, 2.015, -12.154], [-1.986, -1.023, -12.061], [-5.9, -2.703, -11.714], [-3.939, 3.93, -11.661], [-1.409, 3.986, -11.418], [-6.204, 3.414, -10.938], [-4.893, 7.21, -11.016], [-7.856, -0.892, -10.854], [-4.284, -0.829, -10.884], [-9.885, 3.109, -10.848], [-7.664, -4.705, -11.113], [-1.934, 3.554, -8.824], [-5.994, -3.323, -8.903], [-4.087, 6.97, -8.627], [-3.993, -0.016, -8.565], [-8.03, -0.002, -8.562], [-6.007, 3.557, -8.487], [-0.004, 0.052, -8.454], [-2.018, 1.278, -7.819], [-2.041, 8.11, -7.803], [-6.017, 1.179, -7.807], [-3.916, 4.649, -7.802], [-7.983, -2.344, -7.762], [-8.018, 4.804, -7.807], [-4.05, -2.326, -7.725], [-8.027, -2.317, -5.325], [-2.007, 8.11, -5.325], [-6.02, 1.158, -5.325], [-8.027, 4.634, -5.325], [-2.007, 1.158, -5.325], [-4.013, 4.634, -5.325], [-4.013, -2.317, -5.325], [-6.02, -1.158, -4.506], [-8.027, 2.317, -4.506], [-4.013, 2.317, -4.506], [-6.02, 5.793, -4.506], [-8.027, -4.634, -4.506], [-2.007, 5.793, -4.506], [-2.007, -1.158, -4.506], [-6.02, -1.158, -2.048], [-8.027, 2.317, -2.048], [-4.013, 2.317, -2.048], [-6.02, 5.793, -2.048], [-8.027, -4.634, -2.048], [-2.007, 5.793, -2.048], [-2.007, -1.158, -2.048], [-4.013, 0.0, -1.229], [-6.02, 3.476, -1.229], [-2.007, 3.476, -1.229], [-4.013, 6.951, -1.229], [-6.02, -3.476, -1.229], [-8.027, 0.0, -1.229], [-2.007, 10.427, -1.229], [-4.013, 0.0, 1.229], [-6.02, 3.476, 1.229], [-2.007, 3.476, 1.229], [-4.013, 6.951, 1.229], [-6.02, -3.476, 1.229], [-8.027, 0.0, 1.229], [0.0, 0.0, 1.229], [-2.007, 1.158, 2.048], [-4.013, 4.634, 2.048], [-8.027, -2.317, 2.048], [-2.007, 8.11, 2.048], [-4.013, -2.317, 2.048], [-6.02, 1.158, 2.048], [-8.027, 4.634, 2.048], [-2.007, 1.158, 4.506], [-4.013, 4.634, 4.506], [-8.027, -2.317, 4.506], [-2.007, 8.11, 4.506], [-4.013, -2.317, 4.506], [-6.02, 1.158, 4.506], [-8.027, 4.634, 4.506], [-8.027, -4.634, 5.325], [-2.007, 5.793, 5.325], [-6.02, -1.158, 5.325], [-8.027, 2.317, 5.325], [-2.007, -1.158, 5.325], [-4.013, 2.317, 5.325], [-6.02, 5.793, 5.325], [-6.062, -1.193, 7.818], [-4.088, 2.389, 7.746], [-1.994, 5.844, 7.754], [-5.962, 5.748, 7.821], [-7.887, 2.325, 7.732], [-8.041, -4.62, 7.814], [-1.949, -1.148, 7.842], [-4.042, 0.042, 8.452], [-8.033, 0.026, 8.664], [-5.985, -3.538, 8.597], [-2.104, 3.53, 8.615], [-7.87, -6.969, 8.543], [-3.955, 6.983, 8.713], [-5.985, 3.5, 8.878], [-8.679, 3.408, 10.721], [-3.233, 3.962, 10.877], [-6.125, -4.318, 10.946], [-4.188, 0.193, 10.877], [-8.578, 0.018, 11.107], [-2.139, 1.586, 11.056], [-5.665, 6.462, 11.711], [-3.038, 7.08, 11.084], [-6.162, 3.952, 11.58], [-8.09, -5.376, 12.402], [-2.616, 9.457, 12.182], [-8.984, -2.518, 12.213], [-4.734, -1.716, 12.332], [-5.647, 1.568, 12.273], [-8.042, 2.024, 13.072], [-3.705, 5.309, 13.198], [-7.233, -0.693, 13.288], [-3.2, 2.782, 13.27], [-2.798, 0.163, 13.319], [-4.328, 7.939, 13.398], [-6.608, -3.334, 13.415], [-7.979, 4.489, 13.746], [-1.764, 7.143, 14.452], [-5.693, 3.503, 14.538], [-6.124, 6.179, 14.712], [-0.882, 1.945, 14.824], [-5.236, 0.904, 14.682], [-2.198, 9.818, 14.714], [-1.206, 4.541, 14.737], [-4.724, -1.676, 14.875], [-7.6, 0.591, 15.819], [-3.897, 6.648, 15.906], [-3.058, 1.423, 16.004], [-3.506, 4.035, 15.924], [-2.415, -1.158, 15.972], [-7.024, -2.014, 15.988], [-6.512, -4.636, 15.973], [-7.945, 3.164, 16.06], [-4.467, -2.966, 17.275], [-5.493, 2.347, 17.243], [-0.995, 3.174, 17.329], [-1.961, 8.43, 17.235], [-4.998, -0.266, 17.259], [-5.986, 4.899, 17.304], [-1.494, 5.784, 17.263], [-0.456, 0.616, 17.295], [-2.478, -1.158, 18.564], [-3.49, 4.056, 18.56], [-6.999, -2.024, 18.578], [-7.99, 3.202, 18.635], [-2.938, 1.458, 18.614], [-3.994, 6.662, 18.547], [-7.496, 0.584, 18.48], [-6.51, -4.634, 18.606], [-4.731, -1.59, 19.813], [-5.717, 3.62, 19.91], [-1.236, 4.488, 19.852], [-2.24, 9.701, 19.863], [-5.247, 1.01, 19.77], [-6.241, 6.222, 19.856], [-1.718, 7.094, 19.76], [-0.704, 1.882, 19.979], [-6.736, -3.346, 21.166], [-7.749, 1.875, 21.088], [-3.204, 2.784, 21.231], [-4.257, 7.976, 21.167], [-7.233, -0.755, 21.121], [-8.233, 4.482, 21.247], [-3.73, 5.354, 21.182], [-2.741, 0.172, 21.181]]}}, {"contact_face": "(0001)", "contact_strains_percent": [2.9, 2.9], "area_angstrom2": 55.8, "formula": "Ga15Ge63Ti37", "electron_barrier_eV": 0.65, "hole_barrier_eV": 0.01, "interface_energy_J_per_m2": 0.33, "k_mesh": [4, 4, 1], "largest_force_eV_per_angstrom": 0.106, "relaxation_settled": true, "thickest_mixed_layer_angstrom": 2.8, "contact_atoms": 52, "contact_atoms_over_3.6_angstrom_from_the_semiconductors": 26, "structure_from_the_learned_potential": {"lattice_angstrom": [[8.027, 0.0, 0.0], [-4.013, 6.951, 0.0], [3.12, -0.151, 40.562]], "species": ["Ti", "Ti", "Ti", "Ga", "Ga", "Ga", "Ti", "Ti", "Ge", "Ge", "Ge", "Ti", "Ti", "Ti", "Ti", "Ge", "Ge", "Ti", "Ti", "Ge", "Ge", "Ge", "Ge", "Ge", "Ge", "Ge", "Ge", "Ge", "Ge", "Ge", "Ge", "Ge", "Ge", "Ge", "Ge", "Ge", "Ge", "Ge", "Ge", "Ge", "Ge", "Ge", "Ge", "Ge", "Ge", "Ge", "Ge", "Ge", "Ge", "Ge", "Ge", "Ge", "Ge", "Ge", "Ge", "Ge", "Ge", "Ge", "Ge", "Ge", "Ge", "Ge", "Ge", "Ge", "Ge", "Ge", "Ge", "Ge", "Ge", "Ge", "Ti", "Ge", "Ge", "Ti", "Ti", "Ge", "Ge", "Ge", "Ge", "Ti", "Ti", "Ge", "Ga", "Ti", "Ga", "Ti", "Ti", "Ga", "Ti", "Ti", "Ti", "Ti", "Ti", "Ti", "Ga", "Ga", "Ga", "Ti", "Ti", "Ti", "Ga", "Ga", "Ga", "Ti", "Ti", "Ti", "Ti", "Ti", "Ti", "Ti", "Ti", "Ti", "Ga", "Ga", "Ga"], "cartesian_positions_angstrom": [[-0.924, 3.1, -16.63], [2.997, 0.733, -16.552], [3.143, 5.429, -16.562], [4.487, 2.756, -15.513], [0.577, 5.435, -15.511], [0.057, 0.797, -15.435], [-2.112, 5.126, -15.197], [1.651, 3.074, -15.055], [3.324, 0.03, -14.051], [3.543, 4.725, -14.07], [-1.343, 2.58, -13.993], [1.968, 6.86, -13.61], [-3.101, 6.854, -13.107], [3.998, 2.174, -12.886], [-0.154, 4.751, -12.772], [1.402, 2.423, -12.486], [5.298, 4.485, -12.074], [2.599, 4.658, -11.718], [6.573, 2.403, -11.381], [4.842, 0.094, -11.146], [3.374, 6.978, -10.939], [0.537, 3.669, -10.53], [-1.956, 3.415, -8.849], [4.127, 0.009, -8.694], [1.993, 3.528, -8.561], [-0.008, -0.008, -8.559], [2.06, 1.154, -7.868], [4.106, 4.599, -7.833], [-0.067, 4.662, -7.757], [6.054, 1.208, -7.74], [2.007, 1.158, -5.325], [0.0, 4.634, -5.325], [6.02, 1.158, -5.325], [4.013, 4.634, -5.325], [4.013, 2.317, -4.506], [2.007, 5.793, -4.506], [0.0, 2.317, -4.506], [-2.007, 5.793, -4.506], [4.013, 2.317, -2.048], [2.007, 5.793, -2.048], [0.0, 2.317, -2.048], [-2.007, 5.793, -2.048], [-2.007, 3.476, -1.229], [-4.013, 6.951, -1.229], [2.007, 3.476, -1.229], [0.0, 6.951, -1.229], [6.02, 3.476, 1.229], [4.013, 6.951, 1.229], [2.007, 3.476, 1.229], [0.0, 6.951, 1.229], [0.0, 4.634, 2.048], [2.007, 1.158, 2.048], [4.013, 4.634, 2.048], [6.02, 1.158, 2.048], [0.0, 4.634, 4.506], [2.007, 1.158, 4.506], [4.013, 4.634, 4.506], [6.02, 1.158, 4.506], [2.007, 5.793, 5.325], [4.013, 2.317, 5.325], [-2.007, 5.793, 5.325], [0.0, 2.317, 5.325], [-0.074, 2.288, 7.745], [-1.916, 5.687, 7.792], [1.859, 5.779, 7.831], [4.119, 2.322, 7.836], [1.992, 3.398, 8.422], [3.986, 6.861, 8.414], [3.906, 0.094, 8.906], [-1.929, 3.433, 8.98], [6.089, 0.453, 10.633], [-3.098, 6.174, 10.584], [1.406, 3.242, 10.752], [-1.178, 3.534, 11.736], [2.935, 0.258, 11.823], [0.707, 5.418, 11.939], [0.333, 1.237, 12.068], [4.592, 2.233, 12.047], [3.21, 5.102, 12.005], [2.166, 2.988, 13.14], [6.133, 0.477, 13.246], [-2.009, 5.325, 13.43], [-0.346, 2.704, 14.437], [5.087, 3.171, 14.515], [3.668, 0.91, 14.503], [1.049, 0.477, 14.549], [0.516, 5.252, 14.596], [3.257, 5.269, 14.608], [2.188, 2.969, 15.829], [6.202, 0.629, 15.826], [-1.882, 5.287, 16.106], [3.494, 0.645, 17.193], [-0.516, 2.968, 17.155], [3.502, 5.278, 17.253], [0.826, 5.279, 17.258], [0.827, 0.658, 17.25], [4.846, 2.955, 17.236], [6.181, 0.656, 18.556], [2.172, 2.96, 18.563], [-1.85, 5.284, 18.63], [3.504, 0.652, 19.889], [-0.501, 2.97, 19.866], [3.512, 5.288, 19.895], [0.847, 5.29, 19.96], [0.82, 0.662, 19.971], [4.845, 2.957, 19.976], [6.18, 0.648, 21.294], [2.177, 2.963, 21.254], [-1.846, 5.294, 21.273], [3.508, 0.671, 22.55], [-0.492, 2.96, 22.518], [3.49, 5.259, 22.508], [0.823, 5.287, 22.64], [0.816, 0.63, 22.744], [4.876, 2.971, 22.682]]}, "structure_relaxed_in_r2scan": {"lattice_angstrom": [[8.027, 0.0, 0.0], [-4.013, 6.951, 0.0], [3.176, -0.127, 40.6]], "species": ["Ti", "Ti", "Ti", "Ga", "Ga", "Ga", "Ti", "Ti", "Ge", "Ge", "Ge", "Ti", "Ti", "Ti", "Ti", "Ge", "Ge", "Ti", "Ti", "Ge", "Ge", "Ge", "Ge", "Ge", "Ge", "Ge", "Ge", "Ge", "Ge", "Ge", "Ge", "Ge", "Ge", "Ge", "Ge", "Ge", "Ge", "Ge", "Ge", "Ge", "Ge", "Ge", "Ge", "Ge", "Ge", "Ge", "Ge", "Ge", "Ge", "Ge", "Ge", "Ge", "Ge", "Ge", "Ge", "Ge", "Ge", "Ge", "Ge", "Ge", "Ge", "Ge", "Ge", "Ge", "Ge", "Ge", "Ge", "Ge", "Ge", "Ge", "Ti", "Ge", "Ge", "Ti", "Ti", "Ge", "Ge", "Ge", "Ge", "Ti", "Ti", "Ge", "Ga", "Ti", "Ga", "Ti", "Ti", "Ga", "Ti", "Ti", "Ti", "Ti", "Ti", "Ti", "Ga", "Ga", "Ga", "Ti", "Ti", "Ti", "Ga", "Ga", "Ga", "Ti", "Ti", "Ti", "Ti", "Ti", "Ti", "Ti", "Ti", "Ti", "Ga", "Ga", "Ga"], "cartesian_positions_angstrom": [[-0.956, 3.05, -16.608], [2.952, 0.723, -16.609], [3.09, 5.411, -16.57], [4.472, 2.728, -15.521], [0.56, 5.405, -15.507], [0.106, 0.761, -15.437], [-2.113, 5.108, -15.18], [1.664, 3.033, -15.061], [3.34, 0.053, -14.082], [3.565, 4.708, -14.087], [-1.314, 2.576, -13.967], [1.987, 6.823, -13.697], [-3.068, 6.869, -13.108], [4.051, 2.161, -12.867], [-0.119, 4.771, -12.721], [1.441, 2.428, -12.486], [5.338, 4.504, -12.046], [2.601, 4.645, -11.757], [6.549, 2.399, -11.346], [4.895, 0.051, -11.142], [3.41, 6.939, -10.945], [0.536, 3.607, -10.516], [-1.955, 3.434, -8.852], [4.136, 0.011, -8.682], [1.985, 3.544, -8.533], [0.002, 0.029, -8.547], [2.072, 1.173, -7.867], [4.11, 4.628, -7.84], [-0.074, 4.674, -7.746], [6.047, 1.222, -7.741], [2.007, 1.158, -5.325], [0.0, 4.634, -5.325], [6.02, 1.158, -5.325], [4.013, 4.634, -5.325], [4.013, 2.317, -4.506], [2.007, 5.793, -4.506], [0.0, 2.317, -4.506], [-2.007, 5.793, -4.506], [4.013, 2.317, -2.048], [2.007, 5.793, -2.048], [0.0, 2.317, -2.048], [-2.007, 5.793, -2.048], [-2.007, 3.476, -1.229], [-4.013, 6.951, -1.229], [2.007, 3.476, -1.229], [0.0, 6.951, -1.229], [6.02, 3.476, 1.229], [4.013, 6.951, 1.229], [2.007, 3.476, 1.229], [0.0, 6.951, 1.229], [0.0, 4.634, 2.048], [2.007, 1.158, 2.048], [4.013, 4.634, 2.048], [6.02, 1.158, 2.048], [0.0, 4.634, 4.506], [2.007, 1.158, 4.506], [4.013, 4.634, 4.506], [6.02, 1.158, 4.506], [2.007, 5.793, 5.325], [4.013, 2.317, 5.325], [-2.007, 5.793, 5.325], [0.0, 2.317, 5.325], [-0.082, 2.269, 7.74], [-1.929, 5.67, 7.774], [1.814, 5.762, 7.842], [4.132, 2.298, 7.832], [1.987, 3.368, 8.425], [3.965, 6.832, 8.39], [3.851, 0.08, 8.932], [-1.92, 3.423, 8.977], [6.057, 0.537, 10.615], [-3.114, 6.269, 10.583], [1.408, 3.247, 10.767], [-1.214, 3.582, 11.726], [2.95, 0.281, 11.807], [0.75, 5.457, 11.941], [0.334, 1.297, 12.083], [4.583, 2.265, 12.058], [3.271, 5.076, 11.99], [2.181, 3.016, 13.158], [6.133, 0.494, 13.264], [-2.008, 5.362, 13.422], [-0.341, 2.72, 14.455], [5.091, 3.212, 14.477], [3.686, 0.956, 14.498], [1.074, 0.489, 14.543], [0.52, 5.285, 14.591], [3.242, 5.298, 14.616], [2.196, 3.006, 15.847], [6.185, 0.639, 15.863], [-1.892, 5.288, 16.094], [3.485, 0.648, 17.206], [-0.511, 2.997, 17.183], [3.517, 5.289, 17.284], [0.827, 5.292, 17.26], [0.818, 0.673, 17.243], [4.841, 2.959, 17.218], [6.147, 0.665, 18.554], [2.167, 2.978, 18.571], [-1.858, 5.27, 18.608], [3.496, 0.652, 19.896], [-0.505, 2.963, 19.885], [3.5, 5.288, 19.923], [0.831, 5.289, 19.958], [0.824, 0.65, 19.97], [4.837, 2.963, 19.957], [6.181, 0.651, 21.308], [2.166, 2.937, 21.271], [-1.849, 5.304, 21.329], [3.52, 0.665, 22.54], [-0.483, 2.965, 22.54], [3.477, 5.254, 22.538], [0.82, 5.278, 22.668], [0.812, 0.618, 22.731], [4.882, 2.982, 22.689]]}}], "notes_on_the_results": {"notes": ["at hole barriers under 0.02 eV the Fermi level is inside r²SCAN's own valence band, whose holes may hold the barrier up", "in all of its cells the two crystals have mixed, so the interface isn't abrupt: the barrier there is that of the mixed layer found, and not of the contact's own crystal and face, and the interface energy includes the heat of that reaction, as far as this thin cell and short search let it go", "the search could add or remove atoms at the chemical potentials given, as if from a reservoir, and the interface energy includes what that gained; had the two crystals been their only source, with pure elements left over, the same cells would give 0.63 J/m², or less if those elements reacted in turn"]}, "run_times": ["structure search with the learned potential PET-MAD, 2 runs (115 to 193 atoms): 827 to 1,300 s each on 16 vCPUs (AMD EPYC).", "r²SCAN relaxation in our DFT code (193 atoms): 290 s on 60 vCPUs (AMD EPYC).", "r²SCAN single point in our DFT code (193 atoms): 1,106 s on 60 vCPUs (AMD EPYC).", "r²SCAN relaxation in our DFT code (115 atoms): 375 s on 16 vCPUs (Intel Xeon).", "r²SCAN single point in our DFT code (115 atoms): 195 s on 16 vCPUs (Intel Xeon)."]}